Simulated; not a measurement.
{"series": "cyclo[C(CH2O)CHCHCHCH]* → cyclo[C(CH2)CHCHCHCH]* + O*, on the clean faces of conductors", "what_changes": "the face", "about": "These values are gathered from the members' own records, and the series may have further members that aren't given here. A pair of members is compared in the methods that have both. The methods disagree on it if two put it in opposite orders, each by more than any stated margin, and it's otherwise too close to tell if one is within that margin. Signs are counted likewise. A percentage is null where the mean size is within the margin. Agreement between methods doesn't show that they're right.", "quantities": [{"quantity": "the reaction's energy, in eV", "methods_and_checks": ["Plane-wave PAW DFT. rev-vdW-DF2 made the structures and vibrations, from starts that learned potentials proposed, and r²SCAN+rVV10, optB88-vdW and RPBE are single points on those structures. optB88-vdW is close kin to rev-vdW-DF2, so their agreement shows little, and RPBE has no dispersion, so it binds large fragments too weakly. A star marks what is adsorbed. Each fragment is alone in its cell on a clean face, where a film that grows is crowded and rough. Energies are electronic, with no zero-point energy unless they say so. Against 9 binding energies of H, O and small molecules on Ru, Rh and Ir, derived from measurements, the mean absolute error was 0.33 eV (29% of the mean size) in rev-vdW-DF2, 0.49 (43%) in r²SCAN+rVV10, 0.33 (29%) in optB88-vdW and 0.29 (25%) in RPBE. In rev-vdW-DF2, all of them were too strong. RPBE's error is mostly that of NH₃ and two alkanes, which it binds too weakly or not at all. In rev-vdW-DF2, 7 differences between them of over 0.2 eV (0.61 on average) were 25% off, and 100% had the right sign. So rev-vdW-DF2 missed our pass mark (0.2 eV and 25%, with differences under 50% off and 85% right in sign). Trends between faces are barely tested. No measured case had a halogen, a precursor or a large ligand, or was on Mo or a compound."], "members": [{"member": "Ir(100)", "rev-vdW-DF2": -0.23, "r²SCAN+rVV10": -0.23, "optB88-vdW": -0.26, "RPBE": -0.31}, {"member": "Pt(111)", "rev-vdW-DF2": -0.43, "r²SCAN+rVV10": -0.59, "optB88-vdW": -0.42, "RPBE": -0.28}, {"member": "Rh(100)", "rev-vdW-DF2": -0.32, "r²SCAN+rVV10": -0.39, "optB88-vdW": -0.32, "RPBE": -0.32}], "agreement": {"margin": 0.05, "all methods but RPBE": {"on_each_member's_sign": {"agree": 3, "disagree": 0}, "on_each_pair's_order": {"agree": 3, "disagree": 0}}, "all methods": {"on_each_member's_sign": {"agree": 3, "disagree": 0}, "on_each_pair's_order": {"agree": 0, "disagree": 0, "too_close_to_tell": 3}}, "r²SCAN+rVV10 against rev-vdW-DF2": {"on_each_member's_sign": {"agree": 3, "disagree": 0}, "on_each_pair's_order": {"agree": 3, "disagree": 0}, "mean_difference": -0.0767, "mean_absolute_difference_as_percent_of_the_mean_size": 23.5, "mean_absolute_difference_in_changes_between_members_as_percent_of_their_mean_size": 80.0}, "optB88-vdW against rev-vdW-DF2": {"on_each_member's_sign": {"agree": 3, "disagree": 0}, "on_each_pair's_order": {"agree": 3, "disagree": 0}, "mean_difference": -0.00667, "mean_absolute_difference_as_percent_of_the_mean_size": 4.1, "mean_absolute_difference_in_changes_between_members_as_percent_of_their_mean_size": 20.0}, "RPBE against rev-vdW-DF2": {"on_each_member's_sign": {"agree": 3, "disagree": 0}, "on_each_pair's_order": {"agree": 0, "disagree": 0, "too_close_to_tell": 3}, "mean_difference": 0.0233, "mean_absolute_difference_as_percent_of_the_mean_size": 23.5, "mean_absolute_difference_in_changes_between_members_as_percent_of_their_mean_size": 115.0}}}, {"quantity": "the barrier, as the rise from the reactants to the highest of them, the top and the products, in eV", "methods_and_checks": ["Plane-wave PAW DFT. rev-vdW-DF2 made the structures and vibrations, from starts that learned potentials proposed, and r²SCAN+rVV10, optB88-vdW and RPBE are single points on those structures. optB88-vdW is close kin to rev-vdW-DF2, so their agreement shows little, and RPBE has no dispersion, so it binds large fragments too weakly. A star marks what is adsorbed. Each fragment is alone in its cell on a clean face, where a film that grows is crowded and rough. Energies are electronic, with no zero-point energy unless they say so. Against 15 barriers of small molecules on Ru, Rh, Ir and NiAl, derived from measurements (three are those of functionals that match molecular beams, one of them RPBE), the mean absolute error was 0.41 eV (46% of the mean size) in rev-vdW-DF2, 0.50 (55%) in r²SCAN+rVV10, 0.35 (39%) in optB88-vdW and 0.16 (18%) in RPBE. On average rev-vdW-DF2 put the 7 from the gas 0.56 eV (77%) too low, the 5 splittings on the surface 0.29 eV (31%) too low and the 3 recombinations 0.28 eV (22%) too high. In rev-vdW-DF2, 29 differences between them of over 0.2 eV (0.87 on average) were 58% off, and 86% had the right sign. So rev-vdW-DF2 missed our pass mark (0.2 eV and 25%, with differences under 50% off and 85% right in sign). RPBE met it. Trends between faces are barely tested. No measured case had a halogen, a precursor or a large ligand, or was on Mo or a silicide."], "members": [{"member": "Ir(100)", "rev-vdW-DF2": 0.87, "r²SCAN+rVV10": 1.03, "optB88-vdW": 0.78, "RPBE": 0.78}, {"member": "Pt(111)", "rev-vdW-DF2": 0.89, "r²SCAN+rVV10": 0.99, "optB88-vdW": 0.84, "RPBE": 0.96}, {"member": "Rh(100)", "rev-vdW-DF2": 0.97, "r²SCAN+rVV10": 1.07, "optB88-vdW": 0.91, "RPBE": 0.92}], "agreement": {"margin": 0.05, "all methods but RPBE": {"on_each_member's_sign": {"agree": 3, "disagree": 0}, "on_each_pair's_order": {"agree": 1, "disagree": 0, "too_close_to_tell": 2}}, "all methods": {"on_each_member's_sign": {"agree": 3, "disagree": 0}, "on_each_pair's_order": {"agree": 0, "disagree": 0, "too_close_to_tell": 3}}, "r²SCAN+rVV10 against rev-vdW-DF2": {"on_each_member's_sign": {"agree": 3, "disagree": 0}, "on_each_pair's_order": {"agree": 1, "disagree": 0, "too_close_to_tell": 2}, "mean_difference": 0.12, "mean_absolute_difference_as_percent_of_the_mean_size": 13.2, "mean_absolute_difference_in_changes_between_members_as_percent_of_their_mean_size": 60.0}, "optB88-vdW against rev-vdW-DF2": {"on_each_member's_sign": {"agree": 3, "disagree": 0}, "on_each_pair's_order": {"agree": 2, "disagree": 0, "too_close_to_tell": 1}, "mean_difference": -0.0667, "mean_absolute_difference_as_percent_of_the_mean_size": 7.3, "mean_absolute_difference_in_changes_between_members_as_percent_of_their_mean_size": 40.0}, "RPBE against rev-vdW-DF2": {"on_each_member's_sign": {"agree": 3, "disagree": 0}, "on_each_pair's_order": {"agree": 1, "disagree": 0, "too_close_to_tell": 2}, "mean_difference": -0.0233, "mean_absolute_difference_as_percent_of_the_mean_size": 7.7, "mean_absolute_difference_in_changes_between_members_as_percent_of_their_mean_size": 160.0}}}]}